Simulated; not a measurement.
{"formula": "Mg4SnSi", "space_group": "P4/mmm", "property": "effective masses", "method": {"name": "r²SCAN without spin–orbit coupling or phonons, as the bare bands' conductivity masses, averaged over each edge's carriers at 300 K", "program": "The DFT code and BoltzTraP2 26.3.1", "known_error": "In our tests against HSE06 with spin–orbit coupling, r²SCAN's mean masses were 8% off for the electrons of 12 semiconductors and 13% off for the holes of nine, which were mostly too light."}, "notes": ["A carrier's mass is the harmonic mean over directions.", "The distance to the next band is the least at one k-point, among the states within 0.1 eV of the edge.", "Spin–orbit coupling on its heavy atoms can change the masses markedly.", "Spin–orbit coupling splits a degenerate valence top, and can make the holes' density-of-states mass lighter.", "The remaining notes are on the crystal's structure and ground state.", "The ground state's two gaps alone don't show whether spin–orbit coupling has inverted the bands."], "caution": "Some of these results are doubtful; see the notes after them.", "structure": {"cell": {"a": 4.624, "c": 6.581}, "sites": [["Mg", "4i", 0, 0.5, 0.2607], ["Sn", "1a", 0, 0, 0], ["Si", "1d", 0.5, 0.5, 0.5]], "relaxed_in": "r²SCAN", "starting_structure": "a calculated one from the Alexandria database"}, "values": {"electron_mass_mₑ": 0.29, "electron_masses_by_direction_mₑ": {"in the ab plane": 0.34, "along c": 0.23}, "electron_density_of_states_mass_mₑ": 0.27, "effective_density_of_conduction_states_at_300_K_per_cm3": 3.6e+18, "conduction_bottom_at": "M", "distance_to_the_next_conduction_band_eV": 0.2, "hole_mass_mₑ": 0.31, "hole_masses_by_direction_mₑ": {"in the ab plane": 0.29, "along c": 0.36}, "hole_density_of_states_mass_mₑ": 1.0, "effective_density_of_valence_states_at_300_K_per_cm3": 2.6e+19, "valence_top_at": "Γ", "distance_to_the_next_valence_band_eV": 0.0}, "measured": ["Measured on Mg2Si0.5Sn0.5 (alloy, Fm-3m): electron mass 0.9 m_e (polycrystal, 1.9e+20 carriers per cm³, density-of-states, n-type, Sb-doped, two conduction bands, low-temperature heat capacity).", "Measured on Mg2Si0.5Sn0.5 (alloy, Fm-3m): electron mass 0.9 m_e (1.9e+20 carriers per cm³, density-of-states, from Sommerfeld coefficient, Sb-doped (y = 0.01), low-temperature heat capacity)."], "ground_state": {"method": "r²SCAN", "program": "dft", "energy_above_hull_meV_per_atom": 20, "magnetic_order": "none"}, "notes_on_the_results": {"notes": ["Two bands meet at the valence top, to within 5 meV.", "Spin–orbit coupling may invert these bands, which would make these masses false.", "The remaining notes are on the crystal's structure and ground state.", "In r²SCAN, a gap as narrow as this crystal's is often half the real one, or less."]}, "run_times": {"this_property": ["r²SCAN single point with band energies, 5 runs (6 atoms, 150 k-points): from 5 s (bands at 1 k-point) to 15 s (bands at 255 k-points) on 4 vCPUs (AMD EPYC), summing to 47 s.", "r²SCAN single point with band energies, 2 runs (6 atoms, 150 k-points, bands at 320 k-points): 7 to 8 s each on 16 vCPUs (AMD EPYC).", "BoltzTraP2, band interpolation and Boltzmann transport (6 atoms, 7 bands, 729 irreducible k-points): 35 s on 4 vCPUs (AMD EPYC).", "Together these used 9.5 vCPU-minutes."]}}